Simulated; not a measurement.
{"formula": "MnSO4·4H2O", "space_group": "P2_1/c", "property": "magnetic ground state among collinear orders", "method": {"name": "r²SCAN+U+rVV10 (U = 1.7 eV on Mn)", "program": "dft", "known_error": "On oxides and halides with a U in our tests, it told rightly whether a magnet has a net moment or is an antiferromagnet in 158 of 184, missed measured ordered moments by 0.3 μB on average, and gave an order to 10 of 11 that really have none. Its competing phases and elements may have used any of our builds. Put on one zero, their energies agreed within 0.13 meV per atom in nine of ten, but about one magnetic run in fifty ended in another state."}, "notes": ["The moments are spins alone, and a site's is that within a sphere whose radius is about 0.4 of its atom's shortest bond.", "In our tests on oxides of divalent Mn or Ni, the gap in r²SCAN with a U was mostly too narrow, by up to 1.8 eV."], "caution": "Some of these results are doubtful; see the notes after them.", "structure": {"cell": {"a": 5.823, "b": 13.711, "c": 9.819, "beta": 125.92}, "sites": [["Mn", "4e", 0.1517, 0.103, 0.2161], ["H", "4e", -0.0429, 0.235, 0.7845], ["H", "4e", 0.0979, 0.0872, 0.4792], ["H", "4e", 0.1311, 0.1902, 0.7235], ["H", "4e", 0.1346, 0.5197, 0.1674], ["H", "4e", 0.4202, 0.1034, 0.0499], ["H", "4e", 0.3577, 0.597, 0.9399], ["H", "4e", 0.33, 0.6833, 0.0348], ["H", "4e", 0.4791, 0.1976, 0.1549], ["S", "4e", 0.3833, 0.6094, 0.6779], ["O", "4e", 0.0171, 0.5774, 0.1422], ["O", "4e", 0.0241, 0.2479, 0.7156], ["O", "4e", 0.2464, 0.5523, 0.7411], ["O", "4e", 0.2788, 0.5743, 0.5079], ["O", "4e", 0.3187, 0.7136, 0.675], ["O", "4e", 0.3039, 0.0943, 0.7077], ["O", "4e", 0.3342, 0.1488, 0.0835], ["O", "4e", 0.4285, 0.6224, 0.0512]], "relaxed_in": "r²SCAN+U+rVV10 (U = 1.7 eV on Mn)", "starting_structure": "a measured one from the Crystallography Open Database"}, "values": {"magnetic_order": "antiferromagnetic", "kind_of_order_is_decided_in_this_method": false, "net_moment_μB_per_formula_unit": 0.0, "site_moments_μB": {"Mn": [4.28, -4.28]}, "list_of_orders": [{"order": "the ground state's order (spins opposed in all of the Mn–Mn pairs at 4.51 Å, all at 5.38 Å, none at 5.82 Å and all at 6.35 Å)", "energy_meV_per_magnetic_atom": -0.2}, {"order": "spins opposed in all of the Mn–Mn pairs at 4.51 Å, none at 5.38 Å, all at 5.82 Å and none at 6.35 Å", "energy_meV_per_magnetic_atom": -0.2}, {"order": "spins opposed in none of the Mn–Mn pairs at 4.51 Å, all at 5.38 Å, all at 5.82 Å and none at 6.35 Å", "energy_meV_per_magnetic_atom": -0.2}, {"order": "spins opposed in none of the Mn–Mn pairs at 4.51 Å, all at 5.38 Å, none at 5.82 Å and half at 6.35 Å", "energy_meV_per_magnetic_atom": -0.1}, {"order": "parallel spins", "energy_meV_per_magnetic_atom": 0}]}, "ground_state": {"method": "r²SCAN+U+rVV10", "program": "dft", "energy_above_hull_meV_per_atom": 1}, "notes_on_the_results": {"notes": ["By their coarse meshes of k-points, the list's energies can be several meV off.", "The lowest orders that were compared lie within 1 meV per magnetic atom of each other, so in this method the crystal would order only below about 10 K, if at all, unless other pairs of spins couple more strongly.", "The magnetic order is undecided, since the lowest states are too close to rank with confidence. One of them has a net moment of 2.5 μB per formula unit, and the values are for another. Spins are opposed in all of the Mn–Mn pairs at 4.51 Å and in all at 5.38 Å. The spins form alternating (001) layers, 4.0 Å apart.", "This is the lowest state found from 13 collinear starts. The list's distances and energies, per Mn, are from rougher runs with fewer k-points, on the structure relaxed from parallel spins. With the full k-points, and relaxed only where that promised a gain, this state lies 0.2 meV per Mn below parallel spins. Relaxing this order promised next to no gain, so its structure is the one to which the parallel start relaxed. The gap depends on the order: in r²SCAN+U+rVV10 and on the same k-points, another state, with a net moment of 2.5 μB per formula unit, has a gap that is 0.09 eV narrower. In the rougher runs, an opposed order at −0.2 meV per Mn has a gap in r²SCAN+U+rVV10 that is 0.23 eV wider than parallel spins'. The list leaves out further states, from −0.1 up."]}}